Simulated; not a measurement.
{"formula": "Sc2Ni4GaGe3", "space_group": "P-4m2", "property": "magnetic ground state among collinear orders", "method": {"name": "r²SCAN", "program": "dft", "known_error": "On metals of V to Ni other than oxides and halides in our tests, it told rightly whether a magnet has a net moment or is an antiferromagnet in 82 of 96, made strong magnets' net moments 14% too large on average, and gave moments to 13 of 22 that have no magnetic order. Its competing phases and elements may have used any of our builds. Put on one zero, their energies agreed within 0.13 meV per atom in nine of ten, but about one magnetic run in fifty ended in another state."}, "notes": ["The moments are spins alone, and a site's is that within a sphere whose radius is about 0.4 of its atom's shortest bond.", "A label such as Ni1 counts that element's sites, in the structure's order.", "Moments that are too large can reverse the polarisation's sign, as they do in iron.", "In our tests r²SCAN made most magnetic metals' net moments too large, a few by over half. A weak moment can be several times too large, and even a large one may not be real."], "caution": "Some of these results are doubtful; see the notes after them.", "structure": {"cell": {"a": 3.843, "c": 9.965}, "sites": [["Sc", "2g", 0, 0.5, 0.2502], ["Ni", "1a", 0, 0, 0], ["Ni", "1b", 0.5, 0.5, 0], ["Ni", "2g", 0, 0.5, 0.6382], ["Ga", "1c", 0.5, 0.5, 0.5], ["Ge", "1d", 0, 0, 0.5], ["Ge", "2g", 0, 0.5, 0.8637]], "relaxed_in": "r²SCAN", "starting_structure": "a calculated one from the Alexandria database"}, "values": {"magnetic_order": "ferromagnetic", "kind_of_order_is_decided_in_this_method": false, "net_moment_μB_per_formula_unit": 0.8, "magnetisation_T": 0.063, "site_moments_μB": {"Sc": 0.03, "Ni1": 0.35, "Ni2": 0.35}, "spin_polarisation_at_fermi_level_percent": -4, "list_of_orders": [{"order": "parallel spins", "energy_meV_per_magnetic_atom": 0}, {"order": "spins opposed in all of the Ni1–Ni1 pairs at 9.97 Å", "energy_meV_per_magnetic_atom": 0.5}, {"order": "no moments", "energy_meV_per_magnetic_atom": 10.2}]}, "ground_state": {"method": "r²SCAN", "program": "dft", "energy_above_hull_meV_per_atom": 51}, "notes_on_the_results": {"notes": ["By their coarse meshes of k-points, the list's energies can be several meV off.", "The polarisation is averaged over about 0.1 eV, and is negative since it favours the minority spin.", "The magnetic order is undecided, since the lowest states are too close to rank with confidence. One of them has opposed spins and no net moment, and the values are for another. DFT often gives a metal weak moments that the real one lacks, so this one's may not be real.", "No state is clearly lower than this one, of those found from 11 collinear starts. The list's distances and energies, per magnetic atom, are from rougher runs with fewer k-points, on the structure relaxed from parallel spins. With the full k-points, and relaxed only where that promised a gain, the best other state lies 0.3 meV per magnetic atom lower. That is so slight that parallel spins are shown by convention. The atoms that count as magnetic here are half of the Ni."]}}